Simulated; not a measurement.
{"formula": "In2AlSnSe6", "space_group": "C2/c", "property": "relaxed structure and formation energy", "method": {"name": "r²SCAN+rVV10", "program": "dft"}, "notes": ["The values with spin–orbit coupling rest on a further run, with no atom moved. All the others leave it out.", "The hull is built from a list of measured and predicted phases of these elements, in the same method. Most of those were relaxed by a learned potential and then loosely by DFT, which in a few left the potential's cell as it was.", "The states at the Fermi level are averaged over about 0.1 eV.", "A label such as Se1 counts that element's sites, in the structure's order.", "The formation energy is relative to fcc In, fcc Al, grey Sn and trigonal Se.", "Our list of phases has no other structure of this formula, so none was compared."], "structure": {"cell": {"a": 12.42, "b": 13.222, "c": 7.112, "beta": 110.86}, "sites": [["In", "8f", 0.1198, 0.087, 0.1547], ["Al", "4e", 0, 0.6689, 0.25], ["Sn", "4e", 0, 0.398, 0.25], ["Se", "8f", 0.1193, 0.0964, 0.5242], ["Se", "8f", 0.1301, 0.44, 0.6606], ["Se", "8f", 0.1374, 0.2762, 0.0694]], "relaxed_in": "r²SCAN+rVV10", "before_relaxation": {"source": "a calculated one from the Alexandria database", "space_group": "C2/c", "cell": {"a": 12.922, "b": 13.631, "c": 7.189, "beta": 110.98}, "sites": [["In", "8f", 0.1056, 0.0912, 0.1367], ["Al", "4e", 0, 0.6648, 0.25], ["Sn", "4e", 0, 0.4075, 0.25], ["Se", "8f", 0.1248, 0.0877, 0.5187], ["Se", "8f", 0.129, 0.4397, 0.6652], ["Se", "8f", 0.1313, 0.2753, 0.0659]]}}, "values": {"formation_energy_eV_per_atom": -0.601, "energy_above_hull_meV_per_atom": 105, "cohesive_energy_eV_per_atom": 3.47, "band_gap_eV": 0.0, "states_at_fermi_level_per_eV_per_atom": 0.17, "unenhanced_sommerfeld_coefficient_mJ_per_K2_per_mol_of_atoms": 0.4, "density_g_per_cm3": 5.17, "volume_Å3_per_atom": 27.28, "magnetic_order": "none", "formation_energy_with_spin_orbit_eV_per_atom": -0.598, "band_gap_with_spin_orbit_eV": 0.0, "states_at_fermi_level_with_spin_orbit_per_eV_per_atom": 0.17, "dimensions_of_bonding": 3, "is_polar": false, "nearest_neighbours_Å": {"Al–Se": 2.41, "In–Se": 2.6, "Sn–Se": 2.84}, "neighbours": {"In": "5 Se at 2.60 to 2.93 Å", "Al": "4 Se (2 at 2.41 and 2 at 2.42 Å) [AlSe₄, with angles of 96, 104, 107 and 145°]", "Sn": "6 Se (2 at 2.84, 2 at 2.89 and 2 at 2.95 Å) [SnSe₆ octahedron, angles 78 to 114°]", "Se1": "3 In (1 at 2.60, 1 at 2.63 and 1 at 2.79 Å)", "Se2": "1 Al at 2.41 Å, 2 Sn at 2.84 and 2.89 Å and 1 In at 2.93 Å", "Se3": "1 Al at 2.42 Å, 1 In at 2.60 Å (Al–Se–In 115°) and 1 Sn at 2.95 Å"}, "shortest_distances_of_other_pairs_Å": {"Al–Sn": 3.58, "In–In": 3.68}, "lowest_mixture_of_other_formulas": [{"formula": "InAlSe3", "space_group": "P6_1", "share_of_atoms": 0.5, "formation_energy_eV_per_atom": -0.847, "structure_is_from": "the Materials Project"}, {"formula": "In2Se3", "space_group": "I4_1/amd", "share_of_atoms": 0.25, "formation_energy_eV_per_atom": -0.674, "structure_is_by_analogy": true}, {"formula": "SnSe2", "space_group": "P-3m1", "share_of_atoms": 0.15, "formation_energy_eV_per_atom": -0.443, "structure_is_from": "the Materials Project"}, {"formula": "SnSe", "space_group": "Pnma", "share_of_atoms": 0.1, "formation_energy_eV_per_atom": -0.478, "structure_is_from": "the Materials Project"}], "energy_above_that_mixture_meV_per_atom": 105}, "notes_on_the_results": {"notes": ["DFT reaches this structure both by itself and after a learned potential has taken the relaxation's first steps. No distortion of lower symmetry was looked for, except any that an order of spins or orbitals brings, so the crystal may be unstable against one.", "Through its 5 Se, In shares edges with 2 In, and corners with 2 In (In–Se–In 108°), 2 Al and 3 Sn. Through its 4 Se, Al shares edges with 3 Sn, and corners with 4 In. Through its 6 Se, Sn shares edges with 3 Al and 2 Sn, and corners with 6 In.", "The crystal's strongest bonds, judged by their lengths, formed layers before its relaxation, and now form a three-dimensional network. A bond that joins them, In–Se, has shortened from 3.24 to 2.93 Å.", "No lower state came from starting with parallel or opposed spins.", "It has no gap, as the valence and conduction bands overlap, by at least 0.41 eV.", "With spin–orbit coupling it has no gap, as the valence and conduction bands overlap by at least 0.40 eV. Without it there is none, as they overlap by at least 0.41 eV. The two overlaps come from different k-points, so a change in them needn't all be the coupling's."], "on_the_method": {"known_error": "On compounds with a large volume per atom in our tests, it missed measured formation enthalpies by 0.06 eV per atom and volumes by 1.7% on average. Its competing phases and elements may have used any of our builds. Put on one zero, their energies agreed within 0.13 meV per atom in nine of ten, but about one magnetic run in fifty ended in another state."}}, "run_times": {"relaxation_and_ground_state": ["The learned potential PET-MAD, first guess at the structure, which DFT may not use (20 atoms): 16 s on 4 vCPUs (Intel Xeon).", "r²SCAN+rVV10 single point, 13 runs: from 10 s (20 atoms, 18 k-points, spin-polarised) to 88 s (40 atoms, 48 k-points, spin-polarised, light settings) on 16 vCPUs, summing to 6.6 min.", "r²SCAN+rVV10 relaxation, 2 runs (20 atoms): 22 s (24 k-points, 8 steps) and 60 s (80 k-points, 9 steps) on 16 vCPUs (Intel Xeon).", "r²SCAN+rVV10 single point with band energies, 2 runs (20 atoms, 90 k-points): 28 s (bands at 20 k-points) and 94 s (bands at 154 k-points) on 16 vCPUs (Intel Xeon).", "r²SCAN+rVV10 single point with density of states (20 atoms, 36 k-points, 288-point k-mesh for the density of states): 33 s on 16 vCPUs (Intel Xeon).", "r²SCAN+rVV10+SOC single point with density of states (20 atoms, 36 k-points, 288-point k-mesh for the density of states): 90 s on 16 vCPUs (Intel Xeon).", "r²SCAN+rVV10+SOC single point with band energies (20 atoms, 36 k-points, bands at 11 k-points): 65 s on 16 vCPUs (Intel Xeon).", "Together these used 3.5 vCPU-hours."]}}